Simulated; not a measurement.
{"formula": "SrSi2", "space_group": "I4_1/amd", "property": "Bader charges", "method": {"name": "r²SCAN, with Bader's analysis of the density", "program": "our DFT code", "known_error": "In our tests on over 100 crystals, our DFT code's and VASP's mean charges of an element differed by 0.01 e in the median, and by about 0.3 e at most, in perchlorates, where our DFT code's match a calculation with all the electrons."}, "notes": ["A Bader charge is not an oxidation state: in a salt it's usually smaller, and in an alloy it also counts how the atoms share the space.", "Our own script averages the atoms' charges, and gives any maximum of the density on a bond between two like atoms of a non-metal or metalloid to those atoms.", "Electrons between the atoms, as in an electride, count as an atom's unless the density has a maximum there.", "The remaining notes are on the crystal's structure and ground state.", "The measured crystal that matches it was made under high pressure, and may be only metastable at normal pressure.", "A real form can lie above another if it is made at high pressure or temperature. DFT can also misrank two forms, as r²SCAN puts rutile above anatase, and hcp Co above bcc."], "caution": "The crystal's structure or ground state is in some doubt; see the notes after the results.", "values": {"mean_charges_e": {"Sr": 1.34, "Si": -0.67}, "mean_basin_volumes_Å3": {"Sr": 18.7, "Si": 24.8}}, "structure": {"origin_choice": 2, "cell": {"a": 4.446, "c": 13.826}, "sites": [["Sr", "4a", 0, 0.75, 0.125], ["Si", "8e", 0, 0.25, 0.291]], "relaxed_in": "r²SCAN", "starting_structure": "a measured one from the Crystallography Open Database"}, "ground_state": {"method": "r²SCAN", "program": "our DFT code", "energy_above_hull_meV_per_atom": 11, "magnetic_order": "none"}, "notes_on_the_results": {"notes": ["The remaining notes are on the crystal's structure and ground state.", "The crystal lies 11 meV per atom above another structure of this formula, a measured one (COD 1542132) in space group P4_132."]}, "run_times": {"this_property": ["Our DFT code, r²SCAN single point with Bader charges (6 atoms, 800 k-points): 8 s on 4 vCPUs (AMD EPYC)."]}}